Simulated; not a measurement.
{"formula": "BaEu2Mn2O7", "space_group": "Cmcm", "property": "magnetic moments under pressure", "method": {"name": "r²SCAN+U (U = 1.7 eV on Mn), from cells of slightly less and more volume with the shape and atoms relaxed, at 0 K", "program": "dft", "known_error": "In our tests of r²SCAN on three strongly magnetic metals, the net moment's fall with pressure was within 12% of the measured one in two of them, but three times too small in YFe₂, and in 29 crystals whose d ln m/d ln V was 1 or more, another meta-GGA found no magnetic order in half, and typically differed by a factor of two in the rest."}, "notes": ["The remaining notes are on the crystal's structure and ground state.", "r²SCAN can make the volume of a compound of divalent Eu 5% too small. It also binds trivalent Eu too weakly, by about 0.6 eV for each Eu atom beyond its usual error, in our test against measurement.", "r²SCAN+U can choose the wrong magnetic order, or give one to a crystal that really has none."], "caution": "Some of these results are doubtful; see the notes after them.", "values": {"log_moment_slope_with_log_volume": null, "hydrostatic_bulk_modulus_GPa": null}, "structure": {"cell": {"a": 19.944, "b": 5.538, "c": 5.517}, "sites": [["Ba", "4c", 0, 0.2473, 0.25], ["Eu", "8g", 0.1835, 0.2361, 0.25], ["Mn", "8g", 0.1007, 0.7488, 0.25], ["O", "4c", 0, 0.7351, 0.25], ["O", "8e", 0.1021, 0, 0], ["O", "8e", 0.3891, 0, 0], ["O", "8g", 0.2027, 0.7857, 0.25]], "relaxed_in": "r²SCAN+U (U = 1.7 eV on Mn)", "starting_structure": "a calculated one from the Materials Project"}, "ground_state": {"method": "r²SCAN+U", "program": "dft", "energy_above_hull_meV_per_atom": 0, "magnetic_order": "ferromagnetic", "kind_of_order_is_decided_in_this_method": false}, "notes_on_the_results": {"notes": ["Under pressure the cell's shape doesn't follow smoothly, so the numbers that follow may be far off, and don't count as results. With 2% less and more volume (steps of 0.02 in ln V), and the shape and atoms relaxed, in the same magnetic order, the pressure changes by +3.16 and −2.89 GPa, which is a bulk modulus of 151 GPa. Each 1% of volume changes a by 0.34%, b by 0.36% and c by 0.30%. The integral of the spin density's size, which is 1.76 μB per atom, changes by −0.38% when squeezed and by +0.25% when stretched, so d ln m/d ln V is 0.16. The net moment doesn't change.", "Its elastic constants didn't settle whether the structure is mechanically stable, and these results are for it with its symmetry kept.", "The remaining notes are on the crystal's structure and ground state.", "Its Eu has a moment of about 6 μB, which marks it as trivalent, or nearly so. The real trivalent ion has no moment in its ground state, since its orbital moment, which is left out here, cancels its spin. r²SCAN+U also puts its one empty majority-spin 4f level at or just above the Fermi level, which closes any real gap or makes it far too narrow.", "The magnetic order is undecided, since the lowest states are too close to rank with confidence.", "r²SCAN puts europium's filled 4f states too high, which often closes a gap, and then makes its magnetic order unreliable. In that functional the crystal's electrons nearly fill whole bands, so the real one may well be a semiconductor."]}, "run_times": {"this_property": ["r²SCAN+U relaxation in a fixed cell, 8 runs (24 atoms, 320 k-points, spin-polarised): from 58 s (1 step) to 3.0 min (6 steps) on 16 vCPUs (AMD EPYC), summing to 19 min."]}}